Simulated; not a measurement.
{"formula": "WMoS4", "space_group": "P-6m2", "property": "point defect", "of": {"defect": "F on S's site", "site": ["S", "2g", 0, 0, 0.3751]}, "method": {"name": "r²SCAN+rVV10 supercell at one k-point, searched from several starting structures in PBEsol, corrected for its size, and set against HSE06's band edges", "program": "VASP 6.6.1, with our DFT code for the band edges and the permittivity, and pydefect 0.10.1 for the correction", "known_error": "Twenty donors' levels were 0.15 eV from measured ones on average, but the seven deeper than 0.1 eV were 0.4 off and the worst 1.4; formation energies were 0.5 eV off for Schottky and Frenkel pairs, nearly all in halides, and a like calculation of neutral oxygen vacancies was 0.8 eV off."}, "notes": ["F₂ is taken as no richer than at 1000 K and 1 bar, and all else is at 0 K."], "caution": "Some of these results are doubtful; see the notes after them.", "structure": {"cell": {"a": 3.171, "c": 12.464}, "sites": [["W", "1a", 0, 0, 0], ["Mo", "1d", "1/3", "2/3", 0.5], ["S", "2g", 0, 0, 0.3751], ["S", "2h", "1/3", "2/3", 0.1253]], "relaxed_in": "r²SCAN+rVV10", "starting_structure": "a calculated one from the Alexandria database"}, "values": {"host_band_gap_eV": 1.37, "stable_charges": [1, 0, -1], "transition_levels": [{"charges": "+1/0", "above_valence_band_eV": 0.5, "below_conduction_band_eV": 0.87}, {"charges": "0/-1", "above_valence_band_eV": 1.36, "below_conduction_band_eV": 0.01}], "formation_energy_with_fermi_level_at_valence_band_top_eV": {"+1": 0.92, "0": 1.42, "-1": 2.78}, "formation_energy_with_fermi_level_in_mid_gap_eV": 1.42, "growth_for_these_energies": {"favours_the_defect": "most", "chemical_potentials_from_elements_at_0_K_eV": {"F": -3.4, "S": -1.38}, "in_equilibrium_with": ["elemental W", "solid WS₂ from the Materials Project", "solid MoF₃ from the Materials Project"]}, "unpaired_electrons": {"+1": 0, "0": 1, "-1": 0}, "capture_of_a_carrier": {"charge_before": 1, "captures": "electron", "zero_phonon_line_eV": 0.87, "relaxation_energy_eV": 0.29, "mean_phonon_energy_meV": 28, "huang_rhys_factor": 10.5, "classical_barrier_to_nonradiative_capture_eV": 0.28, "emission_peak_if_radiative_eV": 0.58, "emission_width_at_300_K_eV": 0.3}}, "ground_state": {"method": "r²SCAN+rVV10", "program": "our DFT code", "energy_above_hull_meV_per_atom": 0, "magnetic_order": "none"}, "notes_on_the_results": {"notes": ["Charges from +1 to −1 were calculated, in a supercell of 54 atoms whose images lie 9.5 Å apart. There, at one mean-value k-point, away from Γ, VASP relaxed eleven defect structures with PBEsol, and then, with r²SCAN+rVV10, the best at each charge that the defect held. A relaxation stops, often at its first step in the second functional, once it is predicted to gain under 4 meV more in the first or 8 meV in the second, and that gain is counted. One that runs out of steps may have up to 50 meV left. The size correction (after Kumagai and Oba) uses a static permittivity of 5.6 to 14.1 by axis. Of three sites it is on the one that is lowest at a charge of +1, by 0.00 and 0.13 eV in PBEsol. Its other charges were started only there, and on another site its levels may differ. Of the four sites that S has, only three were calculated.", "Aligned by the mean electrostatic potential, HSE06's valence-band top lies 0.25 eV below r²SCAN+rVV10's, and its conduction-band bottom 0.09 eV above r²SCAN+rVV10's, whose gap is 1.02 eV with the supercell's settings. These values leave out spin–orbit coupling, which narrows the ground state's gap by 0.02 eV. Unless it is said below, a deep level stays put while those edges move, so its depth changes by that edge's shift.", "At a charge of +1, it has 3 Mo at 2.21 Å, where S had 3 Mo at 2.40 Å, and lies 0.3 Å off the site. At a charge of 0, with one unpaired electron and 74% of the atoms' spin on one Mo, it has 2 Mo at 2.15 Å, where S had 3 Mo at 2.40 Å (of which 1 Mo is now 2.66 Å away), and lies 0.3 Å off the site. At a charge of −1, it has 2 Mo at 2.14 to 2.18 Å, where S had 3 Mo at 2.40 Å (of which 1 Mo is now 2.94 Å away), and lies 0.5 Å off the site.", "At a charge of +1 the defect can capture an electron from the conduction-band bottom, which frees 0.87 eV. The atoms then move, by 2.2 amu^½ Å in mass-weighted distance, and give 0.29 eV to phonons, so the emission peaks at 0.58 eV. By the forces that set off that motion, the phonons' mean energy is 28 meV, and so the Huang–Rhys factor is 10. That makes the band 0.21 eV wide at half its height in the cold, and 0.30 eV at 300 K. The two states' parabolas cross 0.28 eV up, which is the classical barrier to capture without light. Any error in HSE06's gap passes into these energies. Stiff modes rule the phonons' mean energy, so the Huang–Rhys factor is a lower bound. In our tests in GaN, this method's emission peaks were 0.15 to 0.9 eV too low.", "The level (0/−1) lies inside r²SCAN's own conduction band, and would leave the gap if it moved with that edge to HSE06's. The level (0/−1) lies so near the conduction-band bottom that the charge −1 may not be stable. Only the nearest neighbours are listed, so longer bonds may be left out.", "The remaining notes are on the crystal's structure and ground state.", "The crystal's relaxation began in space group P3m1 with 6 atoms in the primitive cell, and ended within 0.03 Å of the higher symmetry of space group P-6m2.", "At its size, the gap in r²SCAN+rVV10 is typically 20 to 40% too narrow, by our tests, and can be under half the real one."]}, "run_times": {"this_property": ["Our DFT code, r²SCAN single point, 2 runs (6 atoms): 5 s (98 k-points) and 8 s (432 k-points) on 4 vCPUs (AMD EPYC).", "Our DFT code, r²SCAN single point with band energies, 3 runs (6 atoms, 225 k-points): from 5 s (bands at 17 k-points) to 13 s (bands at 179 k-points) on 4 vCPUs (AMD EPYC), summing to 24 s.", "Our DFT code, HSE06 single point with band energies (6 atoms, 225 k-points, bands at 1 k-point): 37 s on 16 vCPUs (AMD EPYC).", "Our DFT code, HSE06 single point (6 atoms, 225 k-points): 27 s on 16 vCPUs (AMD EPYC).", "Our DFT code, r²SCAN DFPT Γ-point phonons, permittivity and Born charges with their ground state (6 atoms, 225 k-points, 4,704-point non-uniform k-mesh for the field's response in a reduced basis): 7.6 min on 16 vCPUs (AMD EPYC).", "pydefect, finite-size charge corrections, 11 runs: 2 to 5 s each on 4 vCPUs (AMD EPYC), summing to 37 s.", "Its runs, timed or not, include those on the perfect crystal, and any on an element, but not those behind its hull of competing phases."]}}